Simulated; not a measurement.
{"formula": "Hf2PdPt", "space_group": "Amm2", "property": "relaxed structure and formation energy", "method": {"name": "r²SCAN", "program": "dft", "known_error": "On alloys and other crystals with few anions or none in our tests, it missed measured formation enthalpies by 0.05 eV per atom and volumes by 1.5% on average. Its competing phases and elements may have used one too. Put on one zero, their energies agreed within 0.13 meV per atom in nine of ten, but about one magnetic run in fifty ended in another state."}, "notes": ["A learned potential took the relaxation's first steps, and DFT finished it. No distortion of lower symmetry was looked for, except any that an order of spins or orbitals brings, so the crystal may be unstable against one.", "The values with spin–orbit coupling rest on a further run, with no atom moved. All the others leave it out.", "The hull is built from a list of measured and predicted phases of these elements, in the same method. Most of those were relaxed by a learned potential and then loosely by DFT, which in a few left the potential's cell as it was.", "In our tests the cohesive energies of 22 transition metals missed by 0.4 eV per atom on average, and a compound carries its elements' errors in proportion.", "The states at the Fermi level are averaged over about 0.1 eV.", "A label such as Hf1 counts that element's sites, in the structure's order."], "values": {"formation_energy_eV_per_atom": -0.96, "energy_above_hull_meV_per_atom": 0, "cohesive_energy_eV_per_atom": 6.59, "band_gap_eV": 0.0, "states_at_fermi_level_per_eV_per_atom": 0.48, "unenhanced_sommerfeld_coefficient_mJ_per_K2_per_mol_of_atoms": 1.12, "density_g_per_cm3": 14.72, "volume_Å3_per_atom": 18.57, "magnetic_order": "none", "formation_energy_with_spin_orbit_eV_per_atom": -0.96, "band_gap_with_spin_orbit_eV": 0.0, "states_at_fermi_level_with_spin_orbit_per_eV_per_atom": 0.5, "dimensions_of_bonding": 3, "is_polar": true, "nearest_neighbours_Å": {"Hf–Pt": 2.75, "Hf–Pd": 2.76}, "neighbours": {"Hf1": "3 Pd (1 at 2.76 and 2 at 2.92 Å), 4 Pt at 2.78 Å and 8 Hf (2 at 3.35, 4 at 3.52 and 2 at 3.63 Å)", "Hf2": "3 Pt (1 at 2.75 and 2 at 2.92 Å), 4 Pd at 2.78 Å and 8 Hf (2 at 3.35, 4 at 3.52 and 2 at 3.63 Å)", "Pd": "7 Hf (1 at 2.76, 4 at 2.78 and 2 at 2.92 Å) and 2 Pt at 2.86 Å", "Pt": "7 Hf (1 at 2.75, 4 at 2.78 and 2 at 2.92 Å) and 2 Pd at 2.86 Å"}, "shortest_distances_of_other_pairs_Å": {"Pd–Pd": 3.35, "Pt–Pt": 3.35}, "lowest_mixture_of_other_formulas": [{"formula": "Hf4PdPt3", "space_group": "Pm", "share_of_atoms": 0.667, "formation_energy_eV_per_atom": -1.094, "structure_is_by_analogy": true}, {"formula": "HfPd", "space_group": "Cmcm", "share_of_atoms": 0.333, "formation_energy_eV_per_atom": -0.684, "structure_is_by_analogy": true}], "energy_above_that_mixture_meV_per_atom": -3}, "structure": {"cell": {"a": 4.305, "b": 3.348, "c": 10.304}, "sites": [["Hf", "2a", 0, 0, 0], ["Hf", "2b", 0.5, 0, 0.2832], ["Pd", "2a", 0, 0, 0.7326], ["Pt", "2b", 0.5, 0, 0.5505]], "relaxed_in": "r²SCAN", "before_relaxation": {"source": "a calculated one from the Open Quantum Materials Database", "space_group": "Amm2", "cell": {"a": 4.327, "b": 3.361, "c": 10.324}, "sites": [["Hf", "2a", 0, 0, 0], ["Hf", "2b", 0.5, 0, 0.2841], ["Pd", "2a", 0, 0, 0.7332], ["Pt", "2b", 0.5, 0, 0.5505]]}}, "notes_on_the_results": {"notes": ["The formation energy is relative to hcp Hf, fcc Pd (ferromagnetic in r²SCAN, unlike the real metal; the moments lower it by about 10 meV per atom) and fcc Pt.", "Another structure of this formula, one built by analogy with a form of Gd₂PdPt, in space group Pmn2_1, lies 9 meV per atom above the crystal.", "The relaxed crystal is itself among the listed phases, one from OQMD.", "No lower state came from starting with parallel spins."]}, "run_times": {"relaxation_and_ground_state": ["The learned potential PET-MAD, first guess at the structure, which DFT may not use (4 atoms): 10 s on 4 vCPUs (Intel Xeon).", "r²SCAN single point, 4 runs (4 atoms): from 12 s (144 k-points, spin-polarised) to 25 s (432 k-points, spin-polarised, light settings) on 4 vCPUs (AMD EPYC), summing to 72 s.", "r²SCAN relaxation (4 atoms, 540 k-points, 6 steps): 37 s on 4 vCPUs (AMD EPYC).", "r²SCAN relaxation (4 atoms, 3,000 k-points, 6 steps): 37 s on 16 vCPUs (AMD EPYC).", "r²SCAN single point with band energies (4 atoms, 576 k-points, bands at 490 k-points): 60 s on 4 vCPUs (AMD EPYC).", "r²SCAN single point with density of states (4 atoms, 1,944 k-points): 36 s on 4 vCPUs (AMD EPYC).", "r²SCAN+SOC single point with density of states (4 atoms, 1,944 k-points): 38 s on 16 vCPUs (AMD EPYC).", "Together these used 34 vCPU-minutes."]}}